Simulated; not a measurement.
{"material": "amorphous C₆₁Si₃₃H₆ at 2.788 g/cm³", "family": "covalent amorphous films", "design": {"base": "C", "second": "H", "second_percent": 6, "third": "Si", "third_percent": 33, "fourth": null, "fourth_percent": 0, "packing": 104}, "nominal_atomic_percent": {"C": 61.0, "H": 6.0, "Si": 33.0}, "method": "One cell of this glass, which learned potentials quenched from the melt and DFT then relaxed. One cell's values scatter about the glass's. Springs hindered gas molecules from forming while it was hot, and where there is Si they also hinder any O from bonding to C or H. The density is an input. So fast a quench leaves far more dangling bonds than a real film has, and the composition may really crystallise or unmix. VASP then calculated the cells in r²SCAN+rVV10 at one k-point, without spin. A cell counts as relaxed if no force is over 0.15 eV/Å. A learned potential proposes how the ions follow a strain or a field, and directions in which it slides are pinned. That can leave one cell's modulus a fifth too high. The moduli are Voigt's averages, an upper bound. Neighbours are counted within 0.4 Å of the sum of their covalent radii but not across four-membered rings, and their means are over the atoms other than hydrogen. The mean bond length averages each kind of bond's median, and leaves out bonds to hydrogen. The formation energy is from the elements' crystals and molecules, whose runs had their own cutoff and k-meshes, with no correction. The electrons' responses are plain r²SCAN's. The spectrum is of independent electrons on a finer mesh, with the empty bands raised by HSE06's shift. The index is at 633 nm, from ε∞ in a finite field, with that spectrum's dispersion. A defect's absorption can pull a cell's index below √ε∞.", "check_against_measurements": {"summary": "Against measurements on deposited films, at their measured densities, this method's mean error, and its root-mean-square error in a change, were: Young's modulus 15% high and 31% (9 cases, and 4 with no value); index 31% high and 76% (10 cases, and 7 with no value); dielectric constant κ 4% low and 23% (13 cases, and 1 with no value). Over amorphous materials of all sorts, they were 1% high and 2% for 50 bond lengths, and 1% high and 13% for 53 coordination numbers. The index did no better than predicting no change. No formation energy or thermal conductivity was compared.", "properties": {"Young's modulus": {"bar": "missed, with an error in a change of 31%, against a bar of 22% and 143% for predicting no change", "least_change_taken_as_resolved": "37%"}, "dielectric constant κ": {"bar": "missed, with an error in a change of 23%, against a bar of 15% and 40% for predicting no change", "least_change_taken_as_resolved": "27%"}, "mean bond length": {"bar": "missed, with an error in a change of 2.7% among films, against a bar of 2% and 22% for predicting no change", "least_change_taken_as_resolved": "4%"}, "mean coordination number": {"bar": "missed, with an error in a change of 13% (15% among films), against a bar of 10% and 69% for predicting no change", "least_change_taken_as_resolved": "17%"}}, "failed": {"refractive index": "an error in a change of 76%, against a bar of 3.5% and 18% for predicting no change"}}, "atoms_in_the_cell": {"C": 63, "H": 6, "Si": 34}, "density_g_per_cm3": 2.788, "youngs_modulus_gpa": 315.05, "mean_coordination": 3.835, "mean_bond_length_angstrom": 1.826, "formation_energy_ev_per_atom": 0.338, "pressure_gpa": -5.343, "bulk_modulus_gpa": 156.729, "shear_modulus_gpa": 135.218, "failures": [], "structure_from_the_learned_potential": {"cubic_cell_side_angstrom": 10.076, "positions_angstrom": {"C": [[4.636, 8.872, 1.984], [0.819, 4.606, 3.824], [2.699, 6.003, 7.025], [4.144, 1.177, 7.211], [1.466, 5.69, 2.866], [6.535, 0.965, 3.483], [8.027, 3.897, 3.491], [6.919, 1.961, 9.774], [3.967, 8.874, 6.169], [3.311, 0.861, 3.928], [8.576, 6.941, 9.295], [9.803, 7.261, 3.793], [1.947, 8.135, 3.254], [3.771, 4.297, 4.621], [2.999, 4.991, 0.436], [1.071, 8.804, 6.001], [1.237, 9.666, 8.275], [9.721, 6.48, 4.987], [4.929, 2.587, 1.544], [9.224, 1.026, 1.707], [2.117, 2.103, 2.059], [4.045, 5.568, 1.477], [9.584, 4.603, 7.696], [9.91, 7.624, 9.326], [2.16, 1.897, 3.558], [6.101, 5.869, 6.096], [9.107, 7.151, 6.224], [7.166, 1.416, 6.526], [4.626, 3.837, 7.629], [2.451, 8.854, 8.7], [1.68, 3.024, 6.425], [3.107, 7.38, 4.056], [1.51, 0.722, 1.943], [0.943, 7.034, 3.07], [6.98, 7.104, 1.556], [1.353, 0.076, 6.731], [8.066, 8.841, 4.717], [6.809, 5.659, 4.782], [0.336, 5.277, 5.077], [6.965, 5.213, 7.203], [2.252, 2.347, 9.367], [6.73, 4.493, 0.137], [0.375, 0.385, 1.021], [7.386, 8.626, 1.152], [8.506, 9.414, 8.26], [0.163, 7.968, 6.906], [7.968, 8.008, 5.8], [9.627, 1.901, 8.504], [9.661, 4.541, 0.847], [5.288, 8.817, 5.397], [2.254, 7.695, 9.422], [9.171, 8.615, 3.687], [4.94, 3.197, 4.693], [8.45, 2.125, 5.851], [7.405, 3.242, 9.734], [9.964, 8.751, 8.256], [9.66, 1.764, 2.954], [5.767, 1.498, 0.605], [5.061, 6.781, 9.097], [7.728, 4.642, 4.668], [0.98, 7.153, 9.913], [0.881, 1.006, 3.408], [5.709, 8.063, 8.364]], "H": [[1.569, 3.22, 9.353], [8.143, 9.204, 7.248], [8.528, 1.553, 1.06], [5.026, 1.028, 10.021], [0.813, 7.179, 7.289], [5.867, 3.726, 4.485]], "Si": [[5.609, 4.393, 1.663], [8.548, 6.077, 7.661], [6.175, 10.025, 1.812], [4.828, 7.996, 3.729], [4.215, 5.087, 6.276], [2.113, 3.401, 4.621], [4.896, 1.884, 3.398], [8.054, 5.785, 0.599], [1.189, 5.562, 0.912], [4.188, 9.376, 7.924], [5.423, 2.394, 6.561], [6.247, 7.695, 6.502], [5.044, 7.135, 0.947], [0.744, 9.339, 4.245], [3.323, 5.687, 3.248], [6.681, 10.073, 5.055], [3.129, 2.996, 0.805], [6.276, 6.28, 3.148], [5.817, 4.998, 8.64], [1.089, 4.781, 6.724], [9.014, 9.274, 1.856], [9.217, 3.57, 9.224], [3.264, 6.235, 8.923], [2.934, 9.569, 2.501], [8.256, 3.975, 6.349], [3.125, 2.628, 7.755], [0.211, 1.758, 6.714], [8.119, 2.112, 3.951], [7.946, 1.101, 8.351], [7.388, 8.379, 9.303], [0.879, 1.012, 9.406], [2.671, 7.615, 5.893], [9.631, 3.708, 2.639], [3.129, 0.411, 5.858]]}}, "structure_relaxed_by_dft": {"cubic_cell_side_angstrom": 10.076, "positions_angstrom": {"C": [[4.641, 8.871, 1.981], [0.83, 4.599, 3.833], [2.696, 5.999, 7.04], [4.162, 1.175, 7.215], [1.458, 5.682, 2.868], [6.537, 0.981, 3.469], [8.049, 3.916, 3.479], [6.901, 1.956, 9.762], [3.971, 8.852, 6.165], [3.316, 0.854, 3.935], [8.575, 6.941, 9.289], [9.771, 7.235, 3.755], [1.937, 8.148, 3.25], [3.776, 4.304, 4.628], [2.982, 4.993, 0.424], [1.072, 8.806, 6.002], [1.243, 9.671, 8.272], [9.724, 6.47, 4.974], [4.912, 2.566, 1.531], [9.219, 1.041, 1.706], [2.097, 2.128, 2.086], [4.044, 5.554, 1.471], [9.585, 4.617, 7.708], [9.914, 7.616, 9.308], [2.165, 1.893, 3.584], [6.079, 5.869, 6.095], [9.119, 7.164, 6.209], [7.167, 1.422, 6.516], [4.623, 3.837, 7.629], [2.463, 8.874, 8.721], [1.683, 3.016, 6.445], [3.081, 7.385, 4.055], [1.519, 0.723, 1.946], [0.942, 7.029, 3.094], [6.989, 7.105, 1.564], [1.354, 0.073, 6.732], [8.061, 8.853, 4.703], [6.792, 5.628, 4.777], [0.34, 5.268, 5.082], [6.957, 5.22, 7.205], [2.253, 2.333, 9.369], [6.719, 4.483, 0.134], [0.37, 0.378, 1.032], [7.385, 8.629, 1.153], [8.53, 9.422, 8.26], [0.159, 7.962, 6.905], [7.987, 8.022, 5.788], [9.626, 1.915, 8.51], [9.653, 4.535, 0.842], [5.293, 8.818, 5.371], [2.255, 7.717, 9.448], [9.182, 8.644, 3.677], [4.946, 3.199, 4.7], [8.474, 2.12, 5.847], [7.395, 3.237, 9.728], [9.978, 8.75, 8.248], [9.656, 1.747, 2.966], [5.747, 1.488, 0.595], [5.076, 6.799, 9.102], [7.753, 4.649, 4.683], [0.973, 7.169, 9.928], [0.879, 1.026, 3.441], [5.728, 8.086, 8.36]], "H": [[1.582, 3.217, 9.345], [8.124, 9.187, 7.27], [8.527, 1.585, 1.069], [4.995, 1.004, 10.02], [0.809, 7.167, 7.294], [5.882, 3.723, 4.501]], "Si": [[5.6, 4.394, 1.663], [8.542, 6.086, 7.649], [6.185, 10.027, 1.821], [4.823, 7.985, 3.714], [4.213, 5.093, 6.282], [2.118, 3.408, 4.649], [4.895, 1.886, 3.404], [8.049, 5.779, 0.595], [1.174, 5.573, 0.915], [4.198, 9.366, 7.923], [5.434, 2.402, 6.554], [6.254, 7.701, 6.481], [5.048, 7.132, 0.953], [0.744, 9.339, 4.245], [3.332, 5.68, 3.255], [6.674, 0.008, 5.05], [3.119, 3.031, 0.791], [6.287, 6.237, 3.133], [5.81, 5.001, 8.645], [1.096, 4.787, 6.737], [9.009, 9.292, 1.861], [9.208, 3.575, 9.222], [3.262, 6.262, 8.921], [2.935, 9.57, 2.509], [8.282, 3.975, 6.353], [3.126, 2.621, 7.759], [0.215, 1.747, 6.713], [8.111, 2.099, 3.945], [7.948, 1.105, 8.342], [7.393, 8.396, 9.308], [0.867, 1.005, 9.41], [2.669, 7.606, 5.893], [9.67, 3.708, 2.614], [3.138, 0.397, 5.862]]}}, "run_times": ["melt and quenches on learned NEPs in LAMMPS, and an anneal on PET-MAD-S 1.6, 6 runs (102 to 103 atoms): 5,477 to 6,708 s each on 4 vCPUs (AMD EPYC).", "r²SCAN+rVV10 relaxation in VASP, 4 runs (103 atoms): 238 to 781 s each on 16 vCPUs (AMD EPYC, Intel Xeon).", "r²SCAN response to a field in VASP, 3 runs (103 atoms): 1,578 to 1,821 s each on 16 vCPUs (AMD EPYC).", "r²SCAN+rVV10 force constants in VASP, 3 runs (103 atoms): 362 to 636 s each on 16 vCPUs (AMD EPYC, Intel Xeon).", "r²SCAN+rVV10 elastic constants in VASP, 4 runs (103 atoms): 418 to 897 s each on 16 vCPUs (AMD EPYC, Intel Xeon).", "HSE06 levels in VASP, 3 runs (103 atoms): 65 to 88 s each on 16 vCPUs (AMD EPYC, Intel Xeon).", "r²SCAN optical spectrum in VASP, 3 runs (103 atoms): 280 to 577 s each on 16 vCPUs (AMD EPYC, Intel Xeon)."]}